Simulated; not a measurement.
{"formula": "MnAuSb2", "space_group": "Pm", "property": "magnetic ground state among collinear orders", "method": {"name": "r²SCAN", "program": "dft", "known_error": "On metals of V to Ni other than oxides and halides in our tests, it told rightly whether a magnet has a net moment or is an antiferromagnet in 82 of 96, made strong magnets' net moments 14% too large on average, and gave moments to 13 of 22 that have no magnetic order. Its competing phases and elements may have used any of our builds. Put on one zero, their energies agreed within 0.13 meV per atom in nine of ten, but about one magnetic run in fifty ended in another state."}, "notes": ["The moments are spins alone, and a site's is that within a sphere whose radius is about 0.4 of its atom's shortest bond.", "A label such as Sb1 counts that element's sites, in the structure's order.", "The values with spin–orbit coupling rest on a further run, with no atom moved and the spins started along c. All the others leave it out.", "The polarisation is averaged over about 0.1 eV.", "Moments that are too large can reverse the polarisation's sign, as they do in iron.", "In our tests r²SCAN made most magnetic metals' net moments too large, a few by over half. A weak moment can be several times too large, and even a large one may not be real."], "caution": "Some of these results are doubtful; see the notes after them.", "values": {"magnetic_order": "ferromagnetic", "kind_of_order_is_decided_in_this_method": true, "net_moment_μB_per_formula_unit": 3.89, "magnetisation_T": 0.52, "site_moments_μB": {"Mn": 4.1, "Sb1": -0.07, "Sb2": -0.13}, "spin_polarisation_at_fermi_level_percent": 0, "with_spin_orbit": {"sizes_of_spin_moments_μB": {"Mn": 4.1}, "net_spin_moment_μB_per_formula_unit": 3.88}, "without_it_on_the_same_k_points": {"sizes_of_spin_moments_μB": {"Mn": 4.1}, "net_spin_moment_μB_per_formula_unit": 3.89}, "list_of_orders": [{"order": "parallel spins", "energy_meV_per_magnetic_atom": 0}, {"order": "spins opposed in none of the Mn–Mn pairs at 3.94 Å, none at 4.10 Å and half at 5.60 Å", "energy_meV_per_magnetic_atom": 37}, {"order": "spins opposed in all of the Mn–Mn pairs at 3.94 Å, all at 4.10 Å and none at 5.60 Å", "energy_meV_per_magnetic_atom": 43}, {"order": "spins opposed in all of the Mn–Mn pairs at 3.94 Å, all at 4.10 Å and all at 5.60 Å", "energy_meV_per_magnetic_atom": 74}]}, "structure": {"cell": {"a": 4.132, "b": 3.915, "c": 5.598, "beta": 104.08}, "sites": [["Mn", "1a", 0, 0, 0], ["Au", "1b", 0.3232, 0.5, 0.3833], ["Sb", "1a", 0.8514, 0, 0.4739], ["Sb", "1b", 0.4659, 0.5, 0.9068]], "relaxed_in": "r²SCAN", "starting_structure": "a calculated one from the Alexandria database"}, "ground_state": {"method": "r²SCAN", "program": "dft", "energy_above_hull_meV_per_atom": 117}, "notes_on_the_results": {"notes": ["By their coarse meshes of k-points, the list's energies can be several meV off.", "The crystal's relaxation moved far from the starting structure.", "This is the lowest state found from 13 collinear starts. The list's distances and energies, per Mn, are from rougher runs with fewer k-points, on the structure relaxed from parallel spins. With the two compared states relaxed and with the full k-points, the best other state (spins opposed in all of the pairs at 3.94 Å, all at 4.10 Å and none at 5.60 Å) lies 35 meV per Mn higher. The list leaves out further states, from +92 up."]}}